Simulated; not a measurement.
{"property": "XPS core-level shifts at a defect", "host": "hafnon, HfSiO₄", "formula": "HfSiO4", "space_group": "I4_1/amd", "defect": "P on a site of Si next to a vacancy of O", "symbol": "P_Si–v_O(+1)", "charge": 1, "series": ["Core-level shifts of P in hafnon, HfSiO₄", "Core-level shifts of the host's atoms around a guest on a site of Si next to a vacancy of O in hafnon, HfSiO₄"], "method": "Every value is calculated by DFT, and not measured, in the plane-wave PAW program VASP 6.6.1. The cell has 180 sites, on a lattice from r²SCAN in our DFT code, with one mean-value k-point, a cutoff of 410 eV and the PAW files Hf_sv_GW, O, P_GW and Si_GW. The start is the lowest state of this charge in an earlier search of many sites, shapes and spins, in r²SCAN and HSE06. Its relaxation is in the meta-GGA r²SCAN, as a closed shell. That state's bonds, charges and core levels are used to choose at most three atoms, within 5.5 Å of the defect. On that structure, r²SCAN, the screened hybrid HSE06 and the GGA PBEsol give each one's binding energy as the difference of two total energies (ΔSCF), without and with a whole core hole. Its electron leaves the cell, the valence electrons relax, and the atoms and the other core electrons are held. The hole has no spin, and there is no spin–orbit coupling. Such an energy holds a constant of the PAW file, so only its shift is given, from a reference in the same supercell. Our own code aligns each cell with the perfect one by its far atoms' core levels, and takes out the potential of a charged defect's images, as Kumagai and Oba's point charges (Phys. Rev. B 89, 195205) in the crystal's calculated static permittivity. Bader charges are from critic2, with the smooth valence density summed in the whole density's basins, so they can differ from all-electron ones. The warm-ups start from neutral atoms' density, which in a charged cell draws a harmless warning from VASP's mixer (BRMIX).", "definitions": "A positive shift is to a higher binding energy. It's that between two peaks of one sample, with one Fermi level, in the limit of few defects. A defect that moves the Fermi level also moves all the peaks together, which isn't counted. A charged defect's own potential is counted, with no screening by free carriers or by a nearby defect of the other sign. The initial-state part is from the Kohn–Sham core level in the ground state, and the screening part is the rest, which is negative where the electrons screen the hole better than at the reference. The final state is the one that an SCF with a closed shell reached, and there are no satellites, widths or intensities. Few atoms lie beside a dilute defect, so a shift doesn't show that its peak could be seen. A small v is a vacancy.", "lab_check": "This method missed its lab check, whose mark was a mean miss of 25%. On 36 shifts of a host's atom with one or two known bonds changed, r²SCAN's mean miss was 0.63 eV, or 56% of the measured shifts' mean size (59% in HSE06 and 52% in PBEsol). Of the 34 that were measured at 0.3 eV or more, it gave 33 the right sign and 1 almost no shift, but it gave the smaller shift of Si–H in silicon the wrong sign. All are lines of O, C, Si, Ge or As, so no metal's line was checked, and none was measured at a lone defect in a bulk crystal. They are of the same bond at a surface, at an interface or in a film, where its strain, screening and charge differ. Our shift was too large in 13 of the 14 where our defect was charged (mostly O–H), and too small in 15 of the 22 where it was neutral. On 6 shifts between two forms of a guest, mostly in heavily doped or implanted samples, r²SCAN's mean miss was 2.55 eV (89%), with every sign right. Most of that miss is from two shifts in SiO₂ between forms of opposite charge, which it made about 2.5 times too large.", "known_error": "In our tests in r²SCAN, a cell about twice as large moved 35 shifts at 16 charged defects by a mean 0.02 eV (1.5% of their mean size) and at most 0.08, and 12 shifts at 6 neutral ones by a mean 0.04 eV (6%) and at most 0.15, at a deep defect in silicon. A cutoff of 600 eV with harder PAW files for the light elements moved 20 shifts by a mean 0.01 eV (0.7%). Like atoms' core levels in the perfect cells differ by up to 0.04 eV, and mostly by under 0.01, so a shift of under 0.1 eV means little. Searching 61 defects again, with three times the random moves, found a lower state at 7 of their 183 stable charges (4%).", "notes": ["In our tests on a few gas molecules, the frozen core of this PAW file for P made P 2p shifts about 8% larger than all-electron ΔSCF's in PySCF.", "In our tests on a few gas molecules, this PAW file for Hf, with its frozen core, made Hf 4f shifts from the HfO₂ molecule's line about 0.3 eV (19%) larger than all-electron ΔSCF's in PySCF."], "lines": [{"line": "P 2p", "atom": "P1", "which": "the defect's own P", "neighbours_in_r²SCAN": "3 O at 1.60 to 1.61 Å", "Bader_charge_in_r²SCAN_e": 2.29, "against": "the line of P_Si(+1) in the same crystal", "shift_eV": {"r²SCAN": -1.91, "HSE06": -1.91, "PBEsol": -1.71}, "agreement_between_methods": "The three methods agree on the sign. They span 0.20 eV, or 11% of their mean size.", "parts_in_r²SCAN_eV": {"initial_state": -1.46, "screening": -0.45}, "alignment_and_images_included_in_r²SCAN_eV": -0.04, "reference_sites_in_r²SCAN": [{"neighbours": "4 O at 1.54 Å", "Bader_charge_e": 3.75}]}, {"line": "O 1s", "atom": "O2", "which": "the O whose bonds the defect changes most, or one of several such, which is on or near a site of its own, 1.6 Å from the nearest part of the defect", "neighbours_in_r²SCAN": "1 P at 1.60 Å and 2 Hf at 2.27 Å", "Bader_charge_in_r²SCAN_e": -1.47, "against": "the line of O in the perfect crystal", "shift_eV": {"r²SCAN": 0.63, "HSE06": 0.62, "PBEsol": 0.6}, "agreement_between_methods": "The three methods agree on the sign. They span 0.03 eV, or 5% of their mean size.", "parts_in_r²SCAN_eV": {"initial_state": 0.92, "screening": -0.29}, "alignment_and_images_included_in_r²SCAN_eV": 0.23, "reference_sites_in_r²SCAN": [{"neighbours": "1 Si at 1.62 Å and 2 Hf at 2.12 to 2.26 Å", "Bader_charge_e": -1.48}]}, {"line": "Hf 4f", "atom": "Hf5", "which": "the Hf whose bonds the defect changes most, or one of several such, which is on or near a site of its own, 2.2 Å from the nearest part of the defect", "neighbours_in_r²SCAN": "7 O at 2.04 to 2.25 Å", "Bader_charge_in_r²SCAN_e": 2.69, "against": "the line of Hf in the perfect crystal", "shift_eV": {"r²SCAN": 0.47, "HSE06": 0.51, "PBEsol": 0.45}, "agreement_between_methods": "The three methods agree on the sign. They span 0.06 eV, or 13% of their mean size.", "parts_in_r²SCAN_eV": {"initial_state": 0.59, "screening": -0.12}, "alignment_and_images_included_in_r²SCAN_eV": 0.23, "reference_sites_in_r²SCAN": [{"neighbours": "8 O at 2.12 to 2.26 Å", "Bader_charge_e": 2.74}]}], "structure_in_r²SCAN": {"shape": "One P lies on a 4-fold site of Si, with 3 O at 1.60 to 1.61 Å. A 3-fold site of O is empty, 1.44 Å from the P.", "largest_force_eV_per_Å": 0.02, "triplet_above_the_closed_shell_at_this_structure_and_k_point_eV": 4.34, "nearest_and_most_shifted_atoms": {"columns": "atom, x, y and z (Å from the defect's middle), Bader charge (e), and initial-state shift (eV; Hf 4f, O 1s, P 2p and Si 2p) from its own site in the perfect crystal, or for one of the defect's own atoms from its reference", "rows": ["P1 0.000 -0.512 -0.503 +2.29 -1.46", "O2 0.000 -1.786 0.467 -1.47 +0.92", "O3 1.171 -0.703 -1.586 -1.45 +0.75", "O4 -1.172 -0.704 -1.587 -1.45 +0.75", "Hf5 0.000 2.684 0.888 +2.69 +0.59", "Hf6 0.000 -0.758 2.485 +2.71 +0.42", "O7 0.001 1.354 2.704 -1.49 +0.63", "O8 2.040 -0.671 1.981 -1.48 +0.36", "O9 -2.040 -0.671 1.981 -1.48 +0.36", "O10 1.204 2.569 -0.969 -1.48 +0.43", "O11 -1.204 2.569 -0.970 -1.48 +0.43", "O12 -2.065 2.577 1.325 -1.48 +0.31", "O13 2.067 2.577 1.325 -1.48 +0.32", "Hf14 -0.001 -0.709 -3.562 +2.74 +0.30", "O15 0.001 1.361 -3.138 -1.48 +0.27", "Si16 0.000 2.578 -2.070 +3.19 +0.32", "Si17 0.000 2.547 3.854 +3.18 +0.46", "O18 0.001 -2.798 2.805 -1.47 +0.48", "O19 0.000 4.685 0.504 -1.46 +0.55"]}, "references": {"P_Si(+1)": "One P lies on a 4-fold site of Si, with 4 O at 1.54 Å."}, "primitive_cell_Å": ["3.2906 3.2906 2.9854", "-3.2906 -3.2906 2.9854", "3.2906 -3.2906 -2.9854"], "supercell_matrix": [[3, 1, 1], [-1, 0, 2], [-2, -3, -2]], "nearest_image_Å": 13.7}, "run_times": ["r²SCAN relaxation in VASP, with core levels and a triplet's single point, 2 runs (179 to 180 atoms): 1,630 to 1,684 s each on 16 vCPUs (AMD EPYC).", "r²SCAN relaxation of the perfect cell in VASP, with core levels (180 atoms): 632 s on 16 vCPUs (AMD EPYC).", "r²SCAN single point in VASP, and its Bader charges in critic2, 3 runs (179 to 180 atoms): 310 to 639 s each on 16 vCPUs (AMD EPYC, Intel Xeon).", "r²SCAN single points without a core hole and with each, in VASP, from a semilocal warm-up, 4 runs (179 to 180 atoms): 908 to 1,247 s each on 16 vCPUs (AMD EPYC, Intel Xeon).", "HSE06 single point without a core hole, in VASP, from a semilocal warm-up, 3 runs (179 to 180 atoms): 2,347 to 2,858 s each on 16 vCPUs (AMD EPYC).", "HSE06 single point with a core hole, in VASP, from a semilocal warm-up, 6 runs (179 to 180 atoms): 1,796 to 2,184 s each on 16 vCPUs (AMD EPYC).", "PBEsol single points without a core hole and with each, in VASP, from a semilocal warm-up, 4 runs (179 to 180 atoms): 298 to 824 s each on 16 vCPUs (AMD EPYC).", "PBEsol single point without a core hole, in VASP, from a semilocal warm-up (180 atoms): 259 s on 16 vCPUs (AMD EPYC)."]}